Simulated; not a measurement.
{"formula": "SrCaSi", "space_group": "P4/nmm", "property": "spin–orbit splittings at the band edges", "method": {"name": "r²SCAN with spin–orbit coupling", "program": "dft", "known_error": "In our tests on 11 semiconductors with no atom heavier than tellurium, r²SCAN's split-off energies were typically 5% under the measured ones (in Carrier and Wei, arXiv:cond-mat/0403409), while its gaps are usually too narrow, and its spin splittings have had only one test against measurement (Sakano et al., arXiv:1205.3005)."}, "notes": ["The bands, and so the gap, were made self-consistent with spin–orbit coupling, with no atom moved.", "The crystal has an inversion, which with time reversal keeps every level twofold, so no band's spins are split."], "structure": {"origin_choice": 2, "cell": {"a": 4.928, "c": 7.738}, "sites": [["Sr", "2c", 0.25, 0.25, 0.3659], ["Ca", "2a", 0.75, 0.25, 0], ["Si", "2c", 0.25, 0.25, 0.772]], "relaxed_in": "r²SCAN", "starting_structure": "a calculated one from the Alexandria database"}, "values": {"r²SCAN_gap_without_the_coupling_eV": 0.64, "r²SCAN_gap_with_the_coupling_eV": 0.63, "valence_top_at": "Γ", "conduction_bottom_at": "M", "valence_spin_splitting_meV": 0, "valence_spin_splitting_coefficient_α_eV_Å": 0, "conduction_spin_splitting_meV": 0, "conduction_spin_splitting_coefficient_α_eV_Å": 0}, "ground_state": {"method": "r²SCAN", "program": "dft", "energy_above_hull_meV_per_atom": 52, "magnetic_order": "none"}, "notes_on_the_results": {"notes": ["Without the coupling, neither edge is a threefold level that lies clear of the other bands, so no split-off energy is given.", "The remaining notes are on the crystal's structure and ground state.", "The crystal lies 52 meV per atom above another structure of this formula, a measured one (COD 1528697) in space group Pnma.", "At its size, the gap in r²SCAN is typically 20 to 40% too narrow, by our tests, and can be under half the real one."]}, "run_times": {"this_property": ["r²SCAN+SOC single point with band energies (6 atoms, 72 k-points, with a search for the band edges over many further k-points): 9 s on 16 vCPUs (AMD EPYC)."]}}